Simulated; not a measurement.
{"formula": "TlY(SeO4)2", "space_group": "P-3m1", "property": "Bader charges", "method": {"name": "r²SCAN, with Bader's analysis of the density", "program": "our DFT code", "known_error": "In our tests on over 100 crystals, our DFT code's and VASP's mean charges of an element differed by 0.01 e in the median, and by about 0.3 e at most, in perchlorates, where our DFT code's match a calculation with all the electrons."}, "notes": ["Sites are numbered by element in the order of the structure's list, and are given only where an element's atoms differ by 0.05 e or more.", "A Bader charge is not an oxidation state: in a salt it's usually smaller, and in an alloy it also counts how the atoms share the space.", "Our own script averages the atoms' charges, and gives any maximum of the density on a bond between two like atoms of a non-metal or metalloid to those atoms.", "The values leave out spin–orbit coupling.", "The remaining notes are on the crystal's structure and ground state.", "The gap in r²SCAN is typically 20 to 30% too narrow, by our tests."], "caution": "The crystal's structure or ground state is in some doubt; see the notes after the results.", "values": {"mean_charges_e": {"Tl": 0.87, "Y": 2.38, "Se": 3.05, "O": -1.17}, "charges_of_unlike_sites_e": {"O1": -1.07, "O2": -1.2}, "mean_basin_volumes_Å3": {"Tl": 30.4, "Y": 12.6, "Se": 8.4, "O": 18.2}}, "structure": {"cell": {"a": 5.672, "c": 7.917}, "sites": [["Tl", "1a", 0, 0, 0], ["Y", "1b", 0, 0, 0.5], ["Se", "2d", "1/3", "2/3", 0.2494], ["O", "2d", "1/3", "2/3", 0.0459], ["O", "6i", 0.1769, 0.8231, 0.3245]], "relaxed_in": "r²SCAN", "starting_structure": "a calculated one, made by putting other elements into a structure from the Materials Project or the Crystallography Open Database and relaxing it with the learned potential PET-OMat"}, "ground_state": {"method": "r²SCAN", "program": "our DFT code", "energy_above_hull_meV_per_atom": 10, "magnetic_order": "none"}, "notes_on_the_results": {"notes": ["The basins leave out 7% of the cell, where the density is under 0.001 electrons per bohr³.", "The remaining notes are on the crystal's structure and ground state.", "The crystal lies 10 meV per atom above another structure of this formula, one from Alexandria in space group C2/m."]}, "run_times": {"this_property": ["Our DFT code, r²SCAN single point with Bader charges (12 atoms, 240 k-points): 17 s on 4 vCPUs (Intel Xeon)."]}}